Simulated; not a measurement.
{"property": "adsorption energy", "adsorbate": "NH2", "adsorbate_name": "amino radical", "adsorbate_formula": "H2N", "surface": "TiN(111), with a full layer of O in the places of the next N, and H on one O in three", "series": ["Adsorption of NHx on TiN(111), with a full layer of O in the places of the next N, and H on one O in three, changing the number of H", "Adsorption of the radicals CH3, NH2, OH and F on TiN(111), with a full layer of O in the places of the next N, and H on one O in three, changing the element", "Adsorption of NH2 on the metals, nitrides and oxides that meet in selective deposition, changing the surface", "Adsorption of NH2 on TiN(111), changing how the surface is ended"], "definition": "The energy of the slab with one adsorbate, less those of the relaxed clean slab and the free adsorbate, so that a negative one means binding. It has no zero-point, thermal or spin–orbit term.", "method": "Plane-wave PAW DFT, with a dipole correction and Gaussian smearing of 0.2 eV, extrapolated to none. r²SCAN+rVV10 relaxed the slabs at a cutoff of 570 eV with a shifted 2×2 mesh, and their energies are single points with a shifted 3×3 mesh. rev-vdW-DF2, vdW-DF2 and RPBE each relaxed the lowest structure and its references again, with no search of its own (so a looser form may be lower in it) and with the slab scaled to its own lattice, at 510 eV (570 for vdW-DF2). The free adsorbate is in a box, at Γ with 0.01 eV of smearing. The DFT code's cutoffs are the middle of a smooth edge, and its single points have its search for lower electronic states. The slab's runs have no spin, and that with the adsorbate was tested for a magnetic state.", "slab": "The slab was cut from the bulk crystal, with 7 atomic layers, of which 4 are Ti. The lowest 3 are held at the bulk's places. A held layer of O covers its back. Its cell has 48 Ti, 36 N, 24 O and 4 H, and one adsorbate on one side, which is 1.08 per nm².", "search": "The learned potential PET-MAD with D3 and another learned potential proposed poses from 208 starts and 24 further moves. DFT took a few steps in 20 trials, and went on to relax 3. The search was for the whole molecule, and didn't look for its reactions, whose products may lie much lower. Starts were put in contact, so a barrier may lie between the gas and a structure here.", "known_errors": "This sort of face wasn't checked against measurements. On others r²SCAN+rVV10 mostly bound small adsorbates too strongly, with mean errors of 23% for atoms, radicals and CO on bare metals, 31% for other molecules there and 41% on bare conducting compounds. Against the RPA on its own structures, on Cu, Ru, Mo and TiN, r²SCAN+rVV10 bound molecules more strongly by 0.42 eV on average (44%, in 38 cases), and atoms and radicals by 0.45 eV (12%, in 17). rev-vdW-DF2 did so by 21% and 13%. In 70 random cases, two searches that were at least as thorough as this one differed by over 0.05 eV in five (by up to 1.2 eV, or about 50%), and in a sixth only one of them found a minimum with the molecule whole. So a lower structure is missed in a few per cent or more. In 25 cases, 1.3 to 2 times the area moved the energy by 0.02 eV on average (1%), and 0.19 at most. On ten metallic faces two more held layers moved CO's and O's energies by 0.06 eV on average (2%), and by 0.13 at most.", "notes": ["The full, ordered layer is an idealised ending."], "adsorption_energy_eV": {"r²SCAN+rVV10": -2.04, "rev-vdW-DF2": -2.08, "vdW-DF2": -2.62, "RPBE": -2.04}, "agreement": "The 4 functionals agree on the sign. They span 0.58 eV, or 28% of r²SCAN+rVV10's value.", "lower_product_from_another_start": {"about": "So in r²SCAN+rVV10 the whole adsorbate is at best metastable. The barrier to this wasn't calculated and may be high, and other products may lie lower.", "binding": "It has become NH3 (with H from the slab, with no bond to the surface). Within the slab 1 O–H bond opened.", "energy_from_the_same_zero_eV": {"r²SCAN+rVV10": -3.47, "rev-vdW-DF2": -3.51, "vdW-DF2": -3.29, "RPBE": -3.16}}, "in_r²SCAN+rVV10": {"geometry": {"about": "A bond here is a distance within 0.4 Å of the sum of two covalent radii, or 0.3 Å with H.", "binding": "Its N is bonded to 1 Ti of the surface. Within the slab 3 Ti–N bonds opened.", "bonds_to_the_surface": {"adsorbate N (which had bonds to 2 H) to surface Ti (which had 3 N and 3 O among its neighbours)": {"ang": [1.89], "bond_index_ICOBI": [1.14]}}, "height_of_its_lowest_N_over_the_outermost_O_ang": 2.51, "its_most_changed_bonds_free_and_adsorbed_ang": {"N–H": [[1.026, 1.011], [1.026, 1.011]]}, "angles_free_and_adsorbed_deg": {"at its bonded N": [[102.8], [110.2]]}, "largest_move_in_the_slab_but_for_H_ang": {"Ti": 1.71}, "shortest_distance_to_its_periodic_images_ang": 8.95}, "parts_of_the_energy_eV": {"straining_the_slab": 2.63, "straining_the_adsorbate": 0.04, "joining_the_two_in_those_shapes": -4.71}, "rVV10's_term_within_the_whole_eV": 0.0, "bader_charges_e": {"net_on_the_adsorbate's_atoms": -0.49, "at_its_closest_bonds_before_and_after": {"adsorbate N (which had bonds to 2 H)": [-0.67, -1.26], "surface Ti (which had 3 N and 3 O among its neighbours)": [1.99, 2.19]}}, "dipole_of_the_free_adsorbate_debye": 1.77, "work_function_clean_and_covered_eV": [3.53, 2.86], "d_band_centre_of_the_clean_site_from_the_fermi_level_eV": {"Ti": 0.76}, "moments_muB": {"free_adsorbate": 1.0, "clean_slab": 0.0, "slab_with_the_adsorbate": 0.0, "of_which_on_the_adsorbate_by_hirshfeld": 0.0}, "vibrations": {"about": "Harmonic and unscaled. The slab is fixed but for atoms bonded to the adsorbate (unless 6.5 or more times as heavy as their partner), so some modes are partly the slab's. The zero-point change is with all of it fixed. The adsorbed list has only modes with over 12% of their kinetic energy on the adsorbate. Modes against the surface are rough, and those under 100 cm⁻¹ aren't listed.", "free_per_cm": [3455, 3361, 1531], "adsorbed_per_cm": [3623, 3519, 1513, 697, 544, 430, 413, 378, 331, 193, 125, 118], "change_of_zero_point_energy_on_adsorption_eV": 0.15}, "structure": {"about": "In Å, from the slab's nearest atom, with z along the outward normal.", "cell_ang": [[10.347, 0.0, 0.0], [-5.174, 8.961, 0.0], [0.0, 0.0, 27.0]], "adsorbate": ["N -0.08 0.00 1.89", "H -0.17 0.83 2.46", "H -0.16 -0.83 2.46"], "nearest_atoms_of_the_slab": ["Ti 0.00 0.00 0.00", "O -0.80 -1.51 -0.55", "O -0.80 1.51 -0.55", "H 2.54 0.00 0.35", "O 1.94 0.00 -0.41", "H -3.42 -0.01 0.38", "O -3.37 0.00 -0.58", "H -0.76 4.47 0.37", "H -0.76 -4.49 0.37", "O 1.82 -2.98 -0.69", "N 0.97 1.51 -2.91", "N -1.69 0.00 -2.92", "N 0.97 -1.51 -2.91"]}}, "as_the_other_functionals_relaxed_it": {"rev-vdW-DF2": {"lattice_longer_by_percent": 0.1, "bond_from_its_N_to_Ti_ang": 1.9}, "vdW-DF2": {"lattice_longer_by_percent": 2.5, "bond_from_its_N_to_Ti_ang": 1.93}, "RPBE": {"lattice_longer_by_percent": 1.2, "bond_from_its_N_to_Ti_ang": 1.92}}, "orbital_levels_from_the_vacuum_eV": {"about": "An empty level within 1.2 eV of the vacuum is left out.", "r²SCAN+rVV10": {"free_adsorbate": {"highest_filled": -7.51, "lowest_empty": -3.56}}}, "runs_below": "They are those on the slab with its adsorbate, and any that ran out of memory. The references' had like inputs, and are left out with their warnings. The first steps were stopped after six on purpose, which the DFT code can call a failure.", "run_times": ["relaxations with a learned potential, and not DFT (115 atoms): 27 s on one shared H100.", "search for poses with the learned potential PET-MAD-S 1.6.0 and D3 (115 atoms): 687 s on 16 vCPUs (AMD EPYC).", "r²SCAN+rVV10 first steps from several poses in the DFT code, 6 runs (115 atoms): 362 to 1,585 s each on 8 vCPUs (AMD EPYC).", "r²SCAN+rVV10 relaxation, 2 runs (115 atoms): 180 to 610 s each on 8 vCPUs (AMD EPYC).", "r²SCAN+rVV10 forces at displaced structures, for vibrations, in the DFT code (115 atoms): 1,604 s on 8 vCPUs (AMD EPYC).", "r²SCAN+rVV10 single point (115 atoms): 940 s on 16 vCPUs (AMD EPYC).", "r²SCAN+rVV10 single point (115 atoms): 426 s on 8 vCPUs (AMD EPYC).", "rev-vdW-DF2 relaxation, 2 runs (115 atoms): 99 to 190 s each on 8 vCPUs (AMD EPYC).", "rev-vdW-DF2 single point, 2 runs (115 atoms): 81 to 117 s each on 8 vCPUs (AMD EPYC).", "vdW-DF2 relaxation, 2 runs (115 atoms): 176 to 226 s each on 8 vCPUs (AMD EPYC).", "vdW-DF2 single point, 2 runs (115 atoms): 96 to 187 s each on 8 vCPUs (AMD EPYC).", "RPBE relaxation, 2 runs (115 atoms): 160 to 452 s each on 8 vCPUs (AMD EPYC, Intel Xeon).", "RPBE single point, 2 runs (115 atoms): 85 to 114 s each on 8 vCPUs (AMD EPYC)."]}